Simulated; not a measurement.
{"formula": "MnSnF4", "space_group": "C2", "property": "band gap", "method": {"name": "HSE06, without phonons or spin–orbit coupling, but for the values that name the coupling", "program": "dft", "known_error": "We have no test on such salts of divalent manganese, and in our tests on ten ionic halides without moments, to which it gave 4 to 6 eV, HSE06 was 1.1 to 2.6 eV narrower than the measured band gap."}, "notes": ["The least direct gap is taken within one spin.", "HSE06's band edges were sought on its k-mesh, at points where the ground state's bands lie at or near their edges, and where its own levels pointed to a narrower gap. So a place that symmetry doesn't fix is usually taken from those bands, and is only rough.", "Excitations within a partly filled d shell can absorb light far below this gap.", "That is with the moments along c, and is only an estimate, since a magnet's band edges may be other states in the two methods.", "Coordinates of k are in the reciprocal axes of the conventional cell.", "The remaining notes are on the crystal's structure and ground state.", "r²SCAN+U+rVV10 can choose the wrong magnetic order, or give one to a crystal that really has none."], "caution": "The crystal's structure or ground state is in some doubt; see the notes after the results.", "values": {"band_gap_eV": 4.54, "gap_type": "between opposite spins", "valence_top_at": "zone-boundary point k = (1, 0, 0)", "conduction_bottom_at": "near k = (0.05, 0.39, 0.49)", "least_direct_gap_eV": 4.61, "least_direct_gap_at": "zone-boundary point k = (1, 0, 0)", "band_gap_with_spin_orbit_eV": 4.53, "sizes_of_the_largest_moments_within_atomic_spheres_μB": {"Mn": 4.25}}, "structure": {"cell": {"a": 13.244, "b": 5.507, "c": 5.222, "beta": 108.71}, "sites": [["Mn", "2a", 0, 0, 0], ["Mn", "2b", 0, 0.4553, 0.5], ["Sn", "4c", 0.2067, 0.5667, 0.2239], ["F", "4c", 0.0597, 0.7198, 0.296], ["F", "4c", 0.0808, 0.2432, 0.2954], ["F", "4c", 0.1328, 0.3985, 0.851], ["F", "4c", 0.1539, 0.8794, 0.9701]], "relaxed_in": "r²SCAN+U+rVV10 (U = 1.7 eV on Mn)", "starting_structure": "a calculated one from the Alexandria database"}, "ground_state": {"method": "r²SCAN+U+rVV10", "program": "dft", "energy_above_hull_meV_per_atom": 37, "band_gap_eV": 3.68, "band_gap_with_spin_orbit_eV": 3.67, "magnetic_order": "ferrimagnetic"}, "notes_on_the_results": {"notes": ["The valence top is in the spin of the negative moments, and the conduction bottom in the other.", "The gap with spin–orbit coupling is HSE06's, less the 0.01 eV that the coupling takes from the gap in r²SCAN+U+rVV10 on this structure.", "The remaining notes are on the crystal's structure and ground state.", "Another structure of this formula, one from Alexandria in space group P-1, lies 23 meV per atom below the crystal.", "Its opposed Mn moments are equal, as in an antiferromagnet, and it counts as ferrimagnetic only because no symmetry relates their sites."]}, "run_times": {"this_property": ["HSE06 single point with band energies (12 atoms, 32 k-points, bands at 7 k-points, spin-polarised): 50 s on 16 vCPUs (AMD EPYC)."]}}